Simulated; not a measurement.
{"material": "amorphous Sr₀.₈Al₀.₂O₀.₈N₀.₂ on 4H-SiC", "family": "amorphous insulators on GaN and silicon carbide", "design": {"channel": "4H-SiC", "host": "Sr", "guest": "Al", "share": 0.2, "nitrogen": 0.2}, "what": "one cell of amorphous Sr₀.₈Al₀.₂O₀.₈N₀.₂", "formula": "Al11Sr44N11O44", "method": "Quenched from the melt with the learned potential PET-MAD, which also gave the vibrations, and relaxed with its cell in r²SCAN (our DFT code). The gap with vibrations is from one snapshot, so its difference from the gap at rest is noisy. A gap is at Γ. It passes over one filled level for every 20 anions, and up to as many empty ones that are spread over fewer than ten atoms. The optical permittivity is from r²SCAN in VASP.", "check_against_measurements": {"summary": "Barriers for holes were compared with 18 photoemission values from three groups, mostly of simple oxides on GaN. A change of insulator within one group's values was 0.63 eV off, against 1.03 eV for predicting no change, but among the metal oxides alone it was hardly better than predicting no change. Barriers for electrons failed the same check (1.6 eV off, no better than no change), and oxynitrides, the interface's own dipole and the other properties are unchecked.", "properties": {"barrier for holes": {"bar": "missed, with an error in a change of 0.63 eV, where 0.5 was allowed and predicting no change gives 1.03", "least_change_taken_as_resolved": "0.65 eV"}}, "failed": {"barrier for electrons": "an error in a change of 1.63 eV, against a bar of 0.50 and 1.60 for predicting no change"}}, "known_limit": "Against 12 measured cases on GaN and SiC, ten of this method's conduction edges were within about 0.8 eV, as often high as low. MgO's was about 3 eV too low, and that of an oxide of Al and Ti 1.5 eV too high. So a change in the barrier for electrons between insulators was no better than predicting none.", "caveats": ["By our own rule, a cell is partly crystallised if its cations' strongest Bragg peak is over half a perfect crystal's. Glassy ones have 0.15 to 0.4 of it, and some lie between.", "The hybrid's gaps of these glasses can miss those of real films by about 2 eV either way. Silica's is 9.9 eV against a measured 8.9 (Afanas'ev and Stesmans, 2000), and MgO's barriers on GaN are 2.3 eV for holes and 0.1 for electrons, against a measured 1.2 and 2.8 (Supardan and colleagues, 2019)."], "quench_ps": 13.8, "partly_crystallised": false, "gap_ev": {"r2scan": 1.37, "hse06": 2.026, "dielectric_dependent_pbe0": 2.918, "dielectric_dependent_pbe0_with_vibrations": 2.779}, "cations": {"Al": {"anions_around": 4.0, "median_bond_angstrom": 1.822}, "Sr": {"anions_around": 5.136, "median_bond_angstrom": 2.532}}, "largest_force_left_ev_angstrom": 0.066, "structure_from_learned_potential": {"lattice_angstrom": [[12.783, 0.0, 0.0], [0.0, 12.783, 0.0], [0.0, 0.0, 12.783]], "sites_fractional": [["Sr", 0.6522, 0.0872, 0.4763], ["O", 0.4239, 0.2008, 0.3495], ["O", 0.4575, 0.9936, 0.0999], ["Sr", 0.5087, 0.3118, 0.5367], ["O", 0.6363, 0.9713, 0.8275], ["Al", 0.5993, 0.8315, 0.8097], ["O", 0.2785, 0.7443, 0.039], ["O", 0.154, 0.1356, 0.0724], ["O", 0.7146, 0.7746, 0.8621], ["Sr", 0.924, 0.2046, 0.0043], ["N", 0.0683, 0.6639, 0.1078], ["Al", 0.7014, 0.7099, 0.2064], ["O", 0.8262, 0.297, 0.6448], ["Sr", 0.9394, 0.1707, 0.7239], ["Sr", 0.3336, 0.1219, 0.1892], ["Sr", 0.8012, 0.8434, 0.6623], ["Al", 0.7523, 0.3738, 0.5609], ["Sr", 0.1686, 0.1278, 0.8679], ["Sr", 0.4442, 0.3166, 0.9868], ["Sr", 0.69, 0.1203, 0.7242], ["Sr", 0.3724, 0.0467, 0.4423], ["O", 0.903, 0.2399, 0.1927], ["O", 0.1413, 0.9117, 0.9114], ["Sr", 0.7078, 0.3531, 0.8059], ["O", 0.529, 0.1309, 0.6145], ["O", 0.9834, 0.0462, 0.8767], ["O", 0.9368, 0.0697, 0.3233], ["O", 0.4357, 0.4822, 0.0824], ["O", 0.6933, 0.2922, 0.4622], ["O", 0.793, 0.1917, 0.8712], ["O", 0.2014, 0.6746, 0.7562], ["Sr", 0.0405, 0.9731, 0.0657], ["Sr", 0.6322, 0.5126, 0.4298], ["O", 0.6489, 0.4369, 0.6271], ["N", 0.4489, 0.4748, 0.4183], ["O", 0.2126, 0.0343, 0.3181], ["Sr", 0.8958, 0.9004, 0.4055], ["Sr", 0.7789, 0.6563, 0.9803], ["Sr", 0.3963, 0.6189, 0.9368], ["Sr", 0.408, 0.2025, 0.7507], ["Sr", 0.6326, 0.4601, 0.0795], ["Sr", 0.0585, 0.4703, 0.1465], ["O", 0.2286, 0.5277, 0.0139], ["O", 0.2706, 0.2708, 0.933], ["O", 0.5572, 0.2415, 0.8519], ["Sr", 0.3056, 0.3667, 0.3564], ["O", 0.6979, 0.5073, 0.904], ["Sr", 0.8549, 0.6299, 0.3788], ["Sr", 0.1642, 0.4107, 0.8585], ["O", 0.6526, 0.6692, 0.3293], ["O", 0.9732, 0.8334, 0.7772], ["N", 0.7057, 0.8518, 0.1856], ["O", 0.9972, 0.4995, 0.3276], ["Sr", 0.8188, 0.9368, 0.9084], ["Al", 0.8365, 0.8974, 0.1494], ["N", 0.5895, 0.7957, 0.6667], ["Sr", 0.558, 0.8291, 0.0475], ["Sr", 0.6184, 0.5955, 0.7432], ["Al", 0.2104, 0.6447, 0.1053], ["O", 0.0722, 0.3354, 0.008], ["N", 0.2593, 0.3305, 0.1584], ["O", 0.6175, 0.6557, 0.108], ["Sr", 0.6401, 0.1318, 0.983], ["Sr", 0.1526, 0.5967, 0.3697], ["O", 0.1887, 0.4714, 0.4969], ["Sr", 0.1902, 0.2754, 0.5951], ["O", 0.3, 0.8869, 0.6198], ["N", 0.959, 0.8528, 0.2254], ["O", 0.6756, 0.4415, 0.2578], ["Sr", 0.1073, 0.7257, 0.9085], ["Al", 0.8455, 0.1133, 0.2244], ["O", 0.8928, 0.8134, 0.0345], ["O", 0.3572, 0.339, 0.6415], ["Al", 0.0477, 0.9411, 0.8135], ["O", 0.0795, 0.8382, 0.4528], ["O", 0.1135, 0.9882, 0.7002], ["Sr", 0.3481, 0.5124, 0.5969], ["Sr", 0.5886, 0.2747, 0.2789], ["Al", 0.2504, 0.0004, 0.6768], ["Sr", 0.5941, 0.9954, 0.2402], ["Al", 0.9515, 0.7349, 0.1435], ["Sr", 0.1172, 0.7902, 0.6328], ["Sr", 0.4678, 0.5867, 0.2527], ["O", 0.0984, 0.2665, 0.7573], ["O", 0.4394, 0.5673, 0.7608], ["N", 0.2653, 0.5691, 0.2191], ["Sr", 0.1427, 0.8605, 0.2861], ["Al", 0.1887, 0.2707, 0.0498], ["O", 0.5795, 0.2641, 0.0957], ["N", 0.4724, 0.8035, 0.876], ["Sr", 0.0087, 0.4173, 0.5058], ["N", 0.0496, 0.2345, 0.4632], ["N", 0.8433, 0.0353, 0.0995], ["Sr", 0.8668, 0.1773, 0.4676], ["Sr", 0.1012, 0.0405, 0.488], ["Al", 0.3015, 0.4652, 0.1218], ["Sr", 0.38, 0.7389, 0.7174], ["O", 0.3212, 0.0344, 0.79], ["O", 0.8226, 0.4645, 0.4817], ["Sr", 0.8368, 0.3773, 0.3034], ["Sr", 0.619, 0.7944, 0.4711], ["O", 0.5382, 0.9549, 0.4164], ["O", 0.8057, 0.764, 0.496], ["Sr", 0.0766, 0.187, 0.2763], ["Sr", 0.3337, 0.9134, 0.9552], ["Sr", 0.4817, 0.9599, 0.6746], ["O", 0.8341, 0.6566, 0.18], ["O", 0.7251, 0.1273, 0.2954], ["O", 0.2589, 0.1007, 0.5841], ["N", 0.8155, 0.032, 0.587]]}, "structure_after_r2scan": {"lattice_angstrom": [[12.673, 0.088, 0.383], [0.088, 12.881, -0.254], [0.383, -0.254, 12.648]], "sites_fractional": [["Sr", 0.6523, 0.1077, 0.4823], ["O", 0.4107, 0.201, 0.3338], ["O", 0.488, 0.0134, 0.1009], ["Sr", 0.5013, 0.3348, 0.5803], ["O", 0.6436, 0.9669, 0.8606], ["Al", 0.5983, 0.8409, 0.8035], ["O", 0.2543, 0.751, 0.0345], ["O", 0.1687, 0.1363, 0.076], ["O", 0.714, 0.7668, 0.8406], ["Sr", 0.9262, 0.2032, 0.9979], ["N", 0.0481, 0.6368, 0.0603], ["Al", 0.6979, 0.7174, 0.2098], ["O", 0.8334, 0.3009, 0.6377], ["Sr", 0.9383, 0.1661, 0.7216], ["Sr", 0.3473, 0.1318, 0.1693], ["Sr", 0.8046, 0.836, 0.6527], ["Al", 0.7472, 0.3753, 0.5679], ["Sr", 0.1677, 0.1291, 0.8708], ["Sr", 0.4537, 0.3497, 0.9853], ["Sr", 0.6799, 0.1043, 0.7404], ["Sr", 0.3641, 0.0456, 0.4119], ["O", 0.9172, 0.2302, 0.1884], ["O", 0.145, 0.9107, 0.9001], ["Sr", 0.7084, 0.3496, 0.8136], ["O", 0.5323, 0.1447, 0.6277], ["O", 0.9868, 0.0474, 0.8784], ["O", 0.9381, 0.0596, 0.3149], ["O", 0.4366, 0.4985, 0.1194], ["O", 0.6789, 0.2987, 0.4741], ["O", 0.794, 0.1923, 0.8708], ["O", 0.2032, 0.6667, 0.7185], ["Sr", 0.0482, 0.9779, 0.0693], ["Sr", 0.624, 0.522, 0.4434], ["O", 0.6463, 0.4383, 0.6488], ["N", 0.4405, 0.4707, 0.4325], ["O", 0.2157, 0.0168, 0.2984], ["Sr", 0.9115, 0.8784, 0.3839], ["Sr", 0.7765, 0.6522, 0.9653], ["Sr", 0.4181, 0.6344, 0.9611], ["Sr", 0.405, 0.197, 0.7718], ["Sr", 0.6335, 0.4818, 0.1068], ["Sr", 0.0462, 0.4596, 0.1435], ["O", 0.2507, 0.5235, 0.0099], ["O", 0.291, 0.2617, 0.9394], ["O", 0.5592, 0.2395, 0.8592], ["Sr", 0.2966, 0.3627, 0.3644], ["O", 0.6722, 0.5057, 0.9145], ["Sr", 0.845, 0.6041, 0.3617], ["Sr", 0.19, 0.4002, 0.853], ["O", 0.6286, 0.6669, 0.3245], ["O", 0.977, 0.8346, 0.7738], ["N", 0.7242, 0.8556, 0.2363], ["O", 0.9917, 0.4815, 0.3302], ["Sr", 0.8275, 0.9318, 0.9053], ["Al", 0.8411, 0.8931, 0.1528], ["N", 0.5897, 0.8167, 0.658], ["Sr", 0.5883, 0.8568, 0.0314], ["Sr", 0.6151, 0.6003, 0.7536], ["Al", 0.191, 0.6394, 0.0853], ["O", 0.0814, 0.3236, 0.003], ["N", 0.2497, 0.3457, 0.1654], ["O", 0.6216, 0.684, 0.0999], ["Sr", 0.6337, 0.1406, 0.9974], ["Sr", 0.1317, 0.5935, 0.3861], ["O", 0.1772, 0.4562, 0.5075], ["Sr", 0.1934, 0.2656, 0.5981], ["O", 0.2998, 0.8788, 0.607], ["N", 0.9773, 0.843, 0.198], ["O", 0.69, 0.4461, 0.2751], ["Sr", 0.1086, 0.7242, 0.8854], ["Al", 0.8506, 0.1119, 0.2227], ["O", 0.8664, 0.8051, 0.0324], ["O", 0.3319, 0.3494, 0.6924], ["Al", 0.0519, 0.9418, 0.8076], ["O", 0.0928, 0.7937, 0.427], ["O", 0.113, 0.988, 0.6894], ["Sr", 0.3143, 0.5212, 0.6226], ["Sr", 0.5729, 0.2947, 0.2907], ["Al", 0.2519, 0.9959, 0.6676], ["Sr", 0.6127, 0.0097, 0.2453], ["Al", 0.9454, 0.7229, 0.1218], ["Sr", 0.1245, 0.7901, 0.6137], ["Sr", 0.4416, 0.6045, 0.283], ["O", 0.0979, 0.2575, 0.7621], ["O", 0.4338, 0.5782, 0.7731], ["N", 0.238, 0.5959, 0.217], ["Sr", 0.1654, 0.8316, 0.256], ["Al", 0.1974, 0.2726, 0.0534], ["O", 0.5749, 0.2889, 0.1025], ["N", 0.4769, 0.8045, 0.8853], ["Sr", 0.9985, 0.4016, 0.5132], ["N", 0.0552, 0.2156, 0.4681], ["N", 0.8366, 0.0276, 0.1014], ["Sr", 0.8729, 0.1621, 0.4734], ["Sr", 0.1063, 0.0314, 0.4769], ["Al", 0.2959, 0.4794, 0.1359], ["Sr", 0.3867, 0.7471, 0.7209], ["O", 0.3208, 0.0278, 0.7806], ["O", 0.8145, 0.4637, 0.4877], ["Sr", 0.8271, 0.348, 0.3189], ["Sr", 0.6418, 0.8122, 0.4486], ["O", 0.5381, 0.9724, 0.4247], ["O", 0.8165, 0.751, 0.4818], ["Sr", 0.0846, 0.18, 0.2721], ["Sr", 0.3332, 0.9159, 0.9531], ["Sr", 0.4772, 0.9635, 0.6203], ["O", 0.827, 0.6512, 0.1729], ["O", 0.7311, 0.1508, 0.2981], ["O", 0.2673, 0.0912, 0.5729], ["N", 0.8129, 0.0278, 0.5917]]}, "run_times": ["r²SCAN and HSE06 on the channel's crystal in our DFT code (8 atoms): 8 s on 16 vCPUs (Intel Xeon).", "melt, quench and vibrations of the glass with PET-MAD, 6 runs (110 atoms): 1,805 to 2,743 s each on 4 vCPUs (AMD EPYC).", "r²SCAN relaxation of the glass in our DFT code, 5 runs (110 atoms): 132 to 558 s each on 16 vCPUs (AMD EPYC, Intel Xeon).", "levels of the glass in our DFT code, once with HSE06 and twice with dielectric-dependent PBE0, 5 runs (110 atoms): 309 to 393 s each on 16 vCPUs (AMD EPYC).", "r²SCAN relaxation of the glass in our DFT code, with no result: 374 s on 16 vCPUs (Intel Xeon).", "melt and quench of the insulator on the channel with PET-MAD, 10 runs (279 atoms): 952 to 2,575 s each on 16 vCPUs (AMD EPYC).", "r²SCAN relaxation of the stack in our DFT code, 10 runs (375 atoms): 271 to 1,254 s each on 16 vCPUs (AMD EPYC, Intel Xeon)."]}